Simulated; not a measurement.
{"formula": "CaMgSi", "space_group": "Pnma", "property": "point defect", "of": {"defect": "Co on Mg's site"}, "method": {"name": "HSE06 supercell at one k-point, with the atoms held where r²SCAN left them after a search in PBEsol, and corrected for its size", "program": "VASP 6.6.1, with our DFT code for the band gap and the permittivities, our DFT code for the step to the valence-band top, and pydefect 0.10.1 for the correction", "known_error": "Twelve levels of V to Ni in five semiconductors, none an oxide or halide, lay 0.2 eV too near the valence band on average and up to 0.75. Any check of this hybrid's levels against measurement, here or in the notes, used r²SCAN's step from the supercell's highest filled level to the valence-band top. None was repeated with the hybrid's own step, which is used here. That step is calculated in our DFT code, and is taken to be the same in VASP."}, "notes": ["Charges from +3 to −3 were calculated, in a supercell of 48 atoms whose images lie 11.1 Å apart. There, at one mean-value k-point, away from Γ, VASP relaxed 35 defect structures with PBEsol, and then, with r²SCAN, the best at each charge that the defect held. A relaxation stops, often at its first step in the second functional, once it is predicted to gain under 4 meV more in the first or 8 meV in the second, and that gain is counted. One that runs out of steps may have up to 50 meV left. The size correction (after Kumagai and Oba) uses a static permittivity of 24 to 28 by axis, from our DFT code's perturbation theory with r²SCAN. That functional gives this crystal a direct gap of only 0.18 eV, so the permittivity is a rough one, from a coarse k-mesh that avoids the points of high symmetry.", "Where Co has a partly filled d or f shell, its levels are less sure, since its structures and spins are r²SCAN's, and a hybrid too can misplace such a shell.", "Only the nearest neighbours are listed, so longer bonds may be left out."], "caution": "The crystal's structure or ground state is in some doubt; see the notes after the results.", "structure": {"cell": {"a": 7.473, "b": 4.426, "c": 8.272}, "sites": [["Ca", "4c", 0.0189, 0.25, 0.1811], ["Mg", "4c", 0.1435, 0.25, 0.5639], ["Si", "4c", 0.271, 0.25, 0.8861]], "relaxed_in": "r²SCAN", "starting_structure": "a measured one from the Crystallography Open Database"}, "values": {"host_band_gap_eV": 0.29, "stable_charges": [0, -1], "transition_levels": [{"charges": "0/-1", "above_valence_band_eV": 0.01, "below_conduction_band_eV": 0.29}]}, "ground_state": {"method": "r²SCAN", "program": "our DFT code", "energy_above_hull_meV_per_atom": 0, "magnetic_order": "none"}, "notes_on_the_results": {"notes": ["VASP then ran HSE06 on four of the defect's structures and on the perfect cell, with the atoms held. Those are the states that were stable in r²SCAN or might become so, and the hybrid hasn't tested any other charge. The valence-band top is the perfect cell's highest level, moved by HSE06's own step from its k-point to the true top, and the gap of 0.3 eV is HSE06's by our DFT code. The step from the perfect cell's highest filled level to the valence-band top is 0.39 eV, by two HSE06 runs in our DFT code on r²SCAN's structures: the perfect supercell at its one k-point, and the crystal's own cell on a k-mesh. Having only one k-point shifts that level, usually downwards through the exact exchange, and counting the step from it cancels that error.", "As the Fermi level rises through the gap, the defect's charge goes from 0 to −1. (0/−1) lies 0.01 eV above the valence-band top and 0.29 eV below the conduction-band bottom. No positive state was found to be stable in the gap (though the crossing (+1/0) lies only 0.32 eV inside the valence band).", "Counting from the valence-band top, the study from r²SCAN's energies, in the same gap, has (0/−1) at 0.10 eV.", "At a charge of 0, with three unpaired electrons and 92% of the atoms' spin on one Co, it has 4 Si at 2.57 to 2.87 Å, 2 Mg at 3.13 to 3.18 Å and 3 Ca at 3.16 to 3.23 Å, where Mg had 4 Si at 2.73 to 2.83 Å, 2 Mg at 3.26 Å and 3 Ca at 3.29 Å. At a charge of −1, with two unpaired electrons and 97% of the atoms' spin on one Co, it has 4 Si at 2.57 to 2.98 Å, 2 Mg at 3.09 to 3.11 Å and 3 Ca at 3.12 to 3.21 Å, where Mg had 4 Si at 2.73 to 2.83 Å, 2 Mg at 3.26 Å and 3 Ca at 3.29 Å.", "In HSE06 some of the charge is in a band at a charge of −2, so that state is left out.", "The remaining notes are on the crystal's structure and ground state.", "Learned potentials relaxed some other structures of this formula and put them higher, and DFT didn't calculate them, so one may still be lower.", "In r²SCAN, a gap as narrow as this crystal's is often half the real one, or less."]}, "run_times": {"this_property": ["Our DFT code, r²SCAN single point (12 atoms, 45 k-points): 5 s on 4 vCPUs (AMD EPYC).", "Our DFT code, HSE06 single point with band energies, 3 runs (12 atoms, 54 k-points): from 68 s (bands at 2 k-points) to 87 s (bands at 4 k-points) on 16 vCPUs (AMD EPYC), summing to 3.8 min.", "Our DFT code, r²SCAN single point with band energies (12 atoms, 72 k-points, bands at 4 k-points): 8 s on 4 vCPUs (AMD EPYC).", "Our DFT code, r²SCAN DFPT permittivity and Born charges with their ground state (12 atoms, 45 k-points): 84 s on 16 vCPUs (AMD EPYC).", "Our DFT code, r²SCAN DFPT Γ-point phonons with their ground state (12 atoms, 45 k-points): 5.2 min on 16 vCPUs (AMD EPYC).", "pydefect, finite-size charge corrections, 43 runs: 2 to 3 s each on 4 vCPUs, summing to 1.9 min.", "Our DFT code, HSE06 single point of the perfect supercell for the step to the valence-band top (48 atoms, 1 k-point): 16 s on 16 vCPUs (Intel Xeon).", "Our DFT code, HSE06 single point with band edges for the step to the valence-band top (12 atoms, 72 k-points): 18 s on 16 vCPUs (Intel Xeon).", "Its runs, timed or not, include those on the perfect crystal, and the semilocal search for the defect's structures."]}}